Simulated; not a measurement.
{"formula": "NiRuSb4", "space_group": "P2/m", "property": "electric field gradients and quadrupole couplings", "method": {"name": "r²SCAN", "program": "our DFT code", "known_error": "In our tests on 74 crystals, none a known magnet or with a U, 83 quadrupole couplings lay typically 10% from the measured ones, but small ones can be far off, and in four salts with nearly degenerate d orbitals Fe's Mössbauer splittings were mostly 1.6 to 3 times too large."}, "notes": ["The gradients are for atoms at rest. Vzz is the tensor's principal value of largest size. A coupling is the size of eQVzz/h, for the isotope's tabulated quadrupole moment Q (Stone, IAEA, INDC(NDS)-0833, 2021). A site's number counts its element's sites in the structure's order.", "Spin–orbit coupling is left out, which can move the gradients at and beside Sb. In our tests it moved some heavy elements' by next to nothing, and Bi's in Bi₂Se₃ by over half.", "The gradient at Ni is less sure than the known error says. In our repeats of gradients over 0.3 × 10²¹ V/m² that passed our other checks, our DFT code's and VASP's sizes differed by over a quarter at 17 of 48 sites of Ni and 12 of 44 of Ir, against 4% of all others.", "The gradients are those of the magnetic state, whose order, uneven filling of the orbitals or slight distortion can give a site a gradient or an asymmetry that the structure's symmetry forbids. Where it makes a site's atoms differ, the largest is given. An NQR line leaves out the hyperfine field of that order, which would split it.", "The remaining notes are on the crystal's structure and ground state.", "The magnetic orders were compared without spin–orbit coupling, which is strong on Ru, and can change which is lowest.", "r²SCAN can give a metal moments that are too large, or that the real one lacks, and can choose the wrong order."], "caution": "Some of these results are doubtful; see the notes after them.", "structure": {"cell": {"a": 5.707, "b": 3.45, "c": 6.533, "beta": 90.18}, "sites": [["Ni", "1a", 0, 0, 0], ["Ru", "1h", 0.5, 0.5, 0.5], ["Sb", "2m", 0.1895, 0, 0.6432], ["Sb", "2n", 0.2996, 0.5, 0.1365]], "relaxed_in": "r²SCAN", "starting_structure": "a calculated one from the Open Quantum Materials Database"}, "values": {"sites": {"Ni": {"Vzz_1e21_V_per_m2": 1.81, "asymmetry": 0.55, "isotope": "61Ni", "quadrupole_coupling_size_MHz": 7.1, "highest_NQR_line_MHz": 3.72}, "Ru": {"Vzz_1e21_V_per_m2": 11.3, "asymmetry": 0.61, "isotope": "101Ru", "quadrupole_coupling_size_MHz": 126, "highest_NQR_line_MHz": 35.6}, "Sb1": {"Vzz_1e21_V_per_m2": -17.3, "asymmetry": 0.08, "Vzz_axis": "at 30° to its shortest bond (to Ni)", "isotope": "121Sb", "quadrupole_coupling_size_MHz": 227, "highest_NQR_line_MHz": 67.9}, "Sb2": {"Vzz_1e21_V_per_m2": -22.9, "asymmetry": 0.37, "Vzz_axis": "towards a neighbouring Ru", "isotope": "121Sb", "quadrupole_coupling_size_MHz": 301, "highest_NQR_line_MHz": 88.0}}}, "ground_state": {"method": "r²SCAN", "program": "our DFT code", "energy_above_hull_meV_per_atom": 34, "magnetic_order": "antiferromagnetic", "kind_of_order_is_decided_in_this_method": false}, "notes_on_the_results": {"notes": ["By Löwdin's projections, Sb1's p orbital along the axis of Vzz holds 1.20 electrons, and the two across it 1.04 each on average; Sb2's p orbital along the axis of Vzz holds 1.22 electrons, and the two across it 1.04 each on average. These counts move charge from anions to cations, so they compare only between sites with like neighbours, and to about 0.03 electron. In our tests an imbalance of under 0.2 electron followed the gradient poorly.", "At Ni and Ru, a coarser mesh of k-points may change the gradient by up to a quarter, or by 0.04 × 10²¹ V/m² where it is small.", "The remaining notes are on the crystal's structure and ground state.", "The magnetic order is undecided, since the lowest states are too close to rank with confidence."]}, "run_times": {"this_property": ["Our DFT code, r²SCAN single point with electric field gradients, 2 runs (12 atoms, spin-polarised): 39 s (336 k-points) and 84 s (720 k-points) on 16 vCPUs (AMD EPYC).", "Our DFT code, r²SCAN single point (12 atoms, 336 k-points, spin-polarised): 48 s on 16 vCPUs (AMD EPYC).", "Together these used 46 vCPU-minutes."]}}